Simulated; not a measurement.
{"formula": "LaScPd2", "space_group": "R-3m", "property": "relaxed structure and formation energy", "method": {"name": "r²SCAN", "program": "dft", "known_error": "On alloys and other crystals with few anions or none in our tests, it missed measured formation enthalpies by 0.05 eV per atom and volumes by 1.5% on average. Its competing phases and elements may have used any of our builds. Put on one zero, their energies agreed within 0.13 meV per atom in nine of ten, but about one magnetic run in fifty ended in another state."}, "notes": ["A learned potential took the relaxation's first steps, and DFT finished it. No distortion of lower symmetry was looked for, except any that an order of spins or orbitals brings, so the crystal may be unstable against one.", "The hull is built from a list of measured and predicted phases of these elements, in the same method. Most of those were relaxed by a learned potential and then loosely by DFT, which in a few left the potential's cell as it was.", "In our tests the cohesive energies of 22 transition metals missed by 0.4 eV per atom on average, and a compound carries its elements' errors in proportion.", "The states at the Fermi level are averaged over about 0.1 eV.", "The formation energy is relative to double hcp La, hcp Sc (ferromagnetic in r²SCAN, unlike the real metal; the moments lower that metal by about 40 meV per Sc atom) and fcc Pd (ferromagnetic in r²SCAN, unlike the real metal; the moments lower that metal by about 10 meV per Pd atom)."], "structure": {"cell": {"a": 4.596, "c": 14.84}, "sites": [["La", "3a", 0, 0, 0], ["Sc", "3b", 0, 0, 0.5], ["Pd", "6c", 0, 0, 0.2146]], "relaxed_in": "r²SCAN", "before_relaxation": {"source": "a calculated one from the Alexandria database", "space_group": "R-3m", "cell": {"a": 4.627, "c": 14.734}, "sites": [["La", "3a", 0, 0, 0], ["Sc", "3b", 0, 0, 0.5], ["Pd", "6c", 0, 0, 0.2163]]}}, "values": {"formation_energy_eV_per_atom": -0.798, "energy_above_hull_meV_per_atom": 79, "cohesive_energy_eV_per_atom": 4.84, "band_gap_eV": 0.0, "states_at_fermi_level_per_eV_per_atom": 0.76, "unenhanced_sommerfeld_coefficient_mJ_per_K2_per_mol_of_atoms": 1.79, "density_g_per_cm3": 7.28, "volume_Å3_per_atom": 22.63, "magnetic_order": "none", "dimensions_of_bonding": 3, "is_polar": false, "nearest_neighbours_Å": {"Sc–Pd": 2.75, "La–Pd": 3.18}, "neighbours": {"La": "8 Pd (2 at 3.18 and 6 at 3.19 Å) and 6 Sc at 3.63 Å", "Sc": "6 Pd at 2.75 Å and 6 La at 3.63 Å [distorted icosahedron]", "Pd": "3 Sc at 2.75 Å, 3 Pd at 3.01 Å and 4 La (1 at 3.18 and 3 at 3.19 Å)"}, "lowest_mixture_of_other_formulas": [{"formula": "LaPd", "space_group": "Cmcm", "share_of_atoms": 0.5, "formation_energy_eV_per_atom": -0.844, "structure_is_from": "the Materials Project"}, {"formula": "ScPd", "space_group": "Pm-3m", "share_of_atoms": 0.5, "formation_energy_eV_per_atom": -0.908, "structure_is_from": "the Materials Project"}], "energy_above_that_mixture_meV_per_atom": 79}, "notes_on_the_results": {"notes": ["Another structure of this formula, one built by analogy in space group Fm-3m, lies 79 meV per atom above the crystal.", "No lower state came from starting with parallel or opposed spins."]}, "run_times": {"relaxation_and_ground_state": ["The learned potential PET-MAD, first guess at the structure, which DFT may not use (4 atoms): 10 s on 4 vCPUs (AMD EPYC).", "r²SCAN single point, 7 runs: from 4 s (4 atoms, 432 k-points, light settings) to 22 s (8 atoms, 256 k-points, spin-polarised, light settings) on 4 vCPUs (Intel Xeon), summing to 64 s.", "r²SCAN single point, 2 runs (8 atoms, spin-polarised, light settings): 10 s (256 k-points) and 13 s (216 k-points) on 16 vCPUs (Intel Xeon).", "r²SCAN relaxation (4 atoms, 448 k-points, 7 steps): 13 s on 4 vCPUs (Intel Xeon).", "r²SCAN relaxation (4 atoms, 2,560 k-points, 7 steps): 40 s on 16 vCPUs (Intel Xeon).", "r²SCAN single point with band energies (4 atoms, 675 k-points, bands at 264 k-points): 22 s on 4 vCPUs (Intel Xeon).", "Together these used 24 vCPU-minutes."]}}